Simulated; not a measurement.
{"formula": "KSrPuO4", "space_group": "Cm", "property": "refractive index and optical absorption", "method": {"name": "r²SCAN by independent particles, moved to HSE06's gap, without excitons, local fields, phonons or spin–orbit coupling", "program": "dft", "known_error": "We have no test on magnets, and in our tests on 54 other crystals with direct gaps over 1.2 eV, it missed the refractive index measured below the gap by 3% on average."}, "notes": ["Spin–orbit coupling, which is left out, splits a partly filled f shell, and may change the gap and this spectrum markedly.", "The onsets share the error of HSE06's gap. We have no test on such magnets, and in our tests on four magnetic dioxides of actinides HSE06 missed the measured gap by 0.3 eV on average.", "The remaining notes are on the crystal's structure and ground state.", "A partly filled 5f shell has several states in r²SCAN, and a calculation can end in one that is up to 0.1 eV per atom above the lowest, with another gap and another ranking of the magnetic orders. An order of the 5f electrons can distort a crystal far more here than it really does: in our tests it strained a cubic one by 3.5%.", "r²SCAN puts the filled 5f levels of plutonium too high and the empty ones too low, so the real gap may be much wider than r²SCAN's, as it was by 1.5 to 2 eV in our tests of three dioxides.", "With spin–orbit coupling a gap in r²SCAN is usually too narrow, so it needn't be nearer the real one than the gap without.", "r²SCAN can choose the wrong magnetic order, or give one to a crystal that really has none."], "caution": "Some of these results are doubtful; see the notes after them.", "structure": {"cell": {"a": 13.284, "b": 4.4, "c": 8.619, "beta": 108.92}, "sites": [["K", "2a", 0, 0, 0], ["K", "2a", 0.0021, 0, 0.5047], ["Sr", "2a", 0.2936, 0, 0.6463], ["Sr", "2a", 0.2972, 0, 0.1526], ["Pu", "2a", 0.6481, 0, 0.326], ["Pu", "2a", 0.6488, 0, 0.8308], ["O", "2a", 0.1644, 0, 0.3425], ["O", "2a", 0.1668, 0, 0.8318], ["O", "2a", 0.4879, 0, 0.7151], ["O", "2a", 0.4938, 0, 0.2868], ["O", "2a", 0.6225, 0, 0.0617], ["O", "2a", 0.697, 0, 0.6069], ["O", "2a", 0.8008, 0, 0.3515], ["O", "2a", 0.805, 0, 0.9692]], "relaxed_in": "r²SCAN", "starting_structure": "a calculated one from the Alexandria database"}, "values": {"refractive_index_at_long_wavelengths": 1.92, "electronic_permittivity": 3.68, "refractive_index_at_589_nm": 1.97, "refractive_index_at_589_nm_by_polarisation": {"along c": 1.91, "along b": 1.98, "perpendicular to the bc plane": 2.02}, "birefringence_at_long_wavelengths": 0.108, "birefringence_at_589_nm": 0.108, "abbe_number": 20, "onset_of_direct_absorption_at_1_per_μm_eV": 3.05, "onset_above_band_gap_eV": 0.24, "onset_of_direct_absorption_at_10_per_μm_eV": 4.78, "direct_absorption_at_589_nm_per_μm": 0, "efficiency_of_an_ideal_solar_cell_0.5_μm_thick_by_direct_absorption_percent": 3.2}, "ground_state": {"method": "r²SCAN", "program": "dft", "energy_above_hull_meV_per_atom": 40, "magnetic_order": "ferrimagnetic"}, "notes_on_the_results": {"notes": ["Every transition is moved up by 1.79 eV, which makes the least direct gap 2.92 eV, as in HSE06. The band gap in HSE06 is 2.82 eV, and without phonons nothing is absorbed between the two.", "The transition across r²SCAN's least direct gap, at Γ, is forbidden or nearly so: its Kane energy 2|p|²/m is under 0.01 eV. No transition at that point up to 3.0 eV higher has a mean Kane energy of 1 eV.", "Some polarisation reaches 1 per μm at 3.00 eV, and at 3.50 eV all of them do, a spread of 0.50 eV. The first polarisation lies along b and the last at 40° from a, 90° apart. In between, the strongest absorption falls back to 0.18 per μm, at 3.19 eV.", "Up to 10 eV, the mean ε₂, smoothed by 0.1 eV, has peaks of 0.81 at 3.5 eV and 4.5 at 7.4 eV.", "Sunlight (AM1.5G) offers 3.0 mA/cm² above the band gap of 2.82 eV, of which a film 500 nm thick on a mirror, with no reflection at its front, absorbs 1.4 by direct transitions. With only the radiative loss of a perfect absorber with that gap, a film's efficiency would be 3.2%. That is as uncertain as the absorption near the edge.", "The shift exceeds the gap that it corrects, so the strength of the absorption near the edge is uncertain. Where that absorption is strong, the index is uncertain too, even at long wavelengths. In a magnet one shift for all transitions is crude, and those within an ion's own shell, which colour many such crystals, are missing. With Pu, spin–orbit coupling could lower the edge by anything from almost nothing to about 1.2 eV, and no value from this spectrum is corrected for that. If p, d or f levels of Pu form a band edge, spin–orbit coupling mixes them, which can brighten a weak or forbidden transition, though not one that parity forbids, and can shrink the spread between polarisations. r²SCAN misplaces the f levels of Pu, so the transitions from or to them are unreliable.", "The remaining notes are on the crystal's structure and ground state.", "The crystal's relaxation began in space group I4mm with 7 atoms in the primitive cell, and didn't keep that symmetry.", "The ground state's moments on plutonium are the spins alone, without the orbital moments that spin–orbit coupling brings. The real moments on plutonium, and their order, may be quite different, or they may vanish.", "Its opposed Pu moments are equal, as in an antiferromagnet, and it counts as ferrimagnetic only because no symmetry relates their sites."]}, "run_times": {"this_property": ["HSE06 single point with band energies, 2 runs (14 atoms, 36 k-points, bands at 4 k-points, spin-polarised): 8.3 to 23 min each on 16 vCPUs (Intel Xeon).", "PBEsol+U single point, 2 runs (14 atoms, 15 k-points, spin-polarised): 13 to 21 s each on 4 vCPUs (Intel Xeon).", "PBEsol+U search for the lowest filling of the orbitals (14 atoms, 15 k-points, spin-polarised, light settings): 49 s on 4 vCPUs (Intel Xeon).", "r²SCAN single point with independent-particle optics, 2 runs (14 atoms, 144 k-points, spin-polarised): 93 s (1 k-point for the optics, 54 empty bands) and 8.2 min (83 empty bands, k·p interpolation between the k-points) on 16 vCPUs (Intel Xeon).", "Together these used 11 vCPU-hours."]}}